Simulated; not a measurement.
{"fragment": "Hdmap", "formula": "C5H13NO", "abbreviations": {"Hdmap": "1-dimethylamino-2-propanol, C5H13NO"}, "face": "NiAl(100)", "about": "Part of a network of reactions for the thermal atomic layer deposition of NiAl on itself. The slab was cut from the crystal at rev-vdW-DF2's lattice (a = 2.881 Å), and is 8.6 Å thick, with its lowest 57% of atoms held and Al outermost. In rev-vdW-DF2 its surface energy is 26% above that of the lowest face that was tried, (110), at chemical potentials midway between those of the film's equilibria with its two neighbouring solids. In rev-vdW-DF2's tests of this slab with Cl, CO and an adatom, a finer k-mesh than the energies' moved an energy of adsorption by up to 0.02 eV (1.4%), a wider cell (where the site was the same) by 0.007 eV (0.4%), and more held layers by 0.03 eV (1.9%), where the percentages are of those energies' mean size.", "method": "Plane-wave PAW DFT. rev-vdW-DF2 made the structures and vibrations, from starts that learned potentials proposed, and r²SCAN+rVV10, optB88-vdW and RPBE are single points on those structures. optB88-vdW is close kin to rev-vdW-DF2, so their agreement shows little, and RPBE has no dispersion, so it binds large fragments too weakly. A star marks what is adsorbed. Each fragment is alone in its cell on a clean face, where a film that grows is crowded and rough. Energies are electronic, with no zero-point energy unless they say so. The slab is Al48Ni36, with its lowest 48 atoms held, in a cell of 1.00 nm² by 27.5 Å, with a dipole correction. Its k-mesh is 2×2 shifted for structures and 3×3 shifted for energies, which are extrapolated from a Gaussian smearing of 0.2 eV. Each energy had a search for lower electronic states. rev-vdW-DF2's also tested for a magnet, and the other methods have spin only where it found one. Free molecules and solids were relaxed in rev-vdW-DF2 too, in cells and meshes of their own, and each method has one cutoff for them and the slab. Atoms count as bonded within 1.22 times the sum of their covalent radii plus 0.1 Å, and hollows of different stacking aren't told apart. Wavenumbers are with the slab held still, so by the reduced mass the stretch of a bond to one of its atoms is too low, by up to about half where that atom is much the lighter.", "search": "The learned potential PET-MAD relaxed 112 starts, which were made by docking it at random sites. It then tried 96 changes to the lowest. Another learned potential relaxed 144 more starts. DFT relaxed 4 of the proposed structures.", "known_errors": ["Against 9 binding energies of H, O and small molecules on Ru, Rh and Ir, derived from measurements, the mean absolute error was 0.33 eV (29% of the mean size) in rev-vdW-DF2, 0.49 (43%) in r²SCAN+rVV10, 0.33 (29%) in optB88-vdW and 0.29 (25%) in RPBE. In rev-vdW-DF2, all of them were too strong. RPBE's error is mostly that of NH₃ and two alkanes, which it binds too weakly or not at all. In rev-vdW-DF2, 7 differences between them of over 0.2 eV (0.61 on average) were 25% off, and 100% had the right sign. So rev-vdW-DF2 missed our pass mark (0.2 eV and 25%, with differences under 50% off and 85% right in sign). Trends between faces are barely tested. No measured case had a halogen, a precursor or a large ligand, or was on Mo or a compound.", "A random 75 early fragments were searched again, about three times as hard and from another seed. In rev-vdW-DF2 that found a state over 0.1 eV lower (3% of a mean formation energy) in 6 of them, by at most 0.8 eV. The larger ones among them had had about 50 to 65 starts on PET-MAD, where later ones have 112."], "first_starts_that_became_something_else_on_PET-MAD": {"CH3NH(CH3)CH2CH(CH3)O*": 9}, "adsorption_energy_eV": {"reaction": "Hdmap(g) → Hdmap*", "rev-vdW-DF2": -1.62, "r²SCAN+rVV10": -1.8, "optB88-vdW": -1.7, "RPBE": -0.33, "range": "1.47 eV, 108% of their mean size (0.18 eV without RPBE)", "signs": "agree"}, "formation_energy_eV": {"reaction": "5 CH4(g) + H2O(g) + NH3(g) → Hdmap* + 6 H2(g)", "rev-vdW-DF2": 2.89, "r²SCAN+rVV10": 3.28, "optB88-vdW": 2.78, "RPBE": 5.3, "range": "2.52 eV, 71% of their mean size (0.50 eV without RPBE)", "signs": "agree"}, "desorption": {"about": "Whole, by detailed balance with an ideal gas, assuming that every collision sticks with no barrier, on 15 sites a nm². It may react sooner. The adsorbate's atoms vibrate harmonically on a rigid slab, with imaginary modes and those under 50 cm⁻¹ raised to that, which understates the entropy of what is loosely bound.", "°C": [200, 300, 400], "rev-vdW-DF2_zero_point_change_on_adsorbing_eV": 0.04, "free_energy_of_adsorption_at_10_Pa_eV": {"rev-vdW-DF2": [-0.16, 0.13, 0.42], "r²SCAN+rVV10": [-0.34, -0.04, 0.25], "optB88-vdW": [-0.24, 0.05, 0.34]}, "log10_rate_constant_per_s": {"rev-vdW-DF2": [2.2, 5.0, 7.0], "r²SCAN+rVV10": [0.3, 3.5, 5.7], "optB88-vdW": [1.3, 4.3, 6.4], "range": [1.9, 1.5, 1.3]}, "unbound_at_this_structure_or_too_weakly_bound_for_a_rate_in": ["RPBE"]}, "in_rev-vdW-DF2": {"bonded": "O to 1 Al; N to 1 Al", "bonds_to_the_slab_Å": {"O7–Al(s)": [1.98], "N12–Al(s)": [2.25]}, "own_bonds_Å": {"C1–C5": 1.52, "C5–O7": 1.47, "C5–C9": 1.53, "C9–N12": 1.5, "N12–C13": 1.49, "N12–C17": 1.49}, "bader_charge_e": -0.36, "bader_charges_e": {"C1": 0.02, "C5": 0.4, "O7": -1.23, "C9": 0.28, "N12": -1.09, "C13": 0.27, "C17": 0.27}, "work_function_eV": {"clean": 4.22, "with_it": 2.66}, "largest_move_of_a_slab_atom_Å": 0.19, "wavenumbers_cm-1": "53 73 83 108 127 155 196 217 243 279 282 318 342 404 429 455 485 526 585 813 817 902 914 974 996 1034 1074 1082 1088 1137 1163 1202 1220 1275 1312 1332 1362 1376 1387 1410 1411 1420 1426 1434 1441 1445 1447 2876 2891 2896 2901 2939 2953 2972 2981 3000 3007 3012 3017 3117", "poses_and_their_eV_above_it_on_the_structures_mesh": [["O to 1 Al; N to 1 Al", 0.0], ["O to 1 Al; N to 1 Al", 0.02]], "structure_Å": "C1 0.00 0.00 4.15; H2 0.18 -1.07 3.94; H3 -0.98 0.11 4.64; H4 0.78 0.34 4.84; C5 0.06 0.81 2.87; H6 1.04 0.66 2.37; O7 -0.95 0.29 1.94; H8 -0.93 -0.71 1.93; C9 -0.24 2.29 3.07; H10 -0.25 2.51 4.16; H11 -1.25 2.51 2.68; N12 0.71 3.25 2.44; C13 0.28 4.60 2.90; H14 0.95 5.36 2.47; H15 0.32 4.64 4.00; H16 -0.74 4.81 2.55; C17 2.08 3.03 2.98; H18 2.75 3.81 2.60; H19 2.05 3.07 4.09; H20 2.48 2.06 2.66; Al(s) -0.97 0.71 0.01; Al(s) 0.69 3.17 0.19"}, "run_times": ["a search for a fragment's poses with the learned potential PET-MAD (104 atoms): 685 s on 16 vCPUs (AMD EPYC).", "relaxations with a learned potential, and not DFT (104 atoms): 32 s on one shared H100.", "rev-vdW-DF2 relaxation of a slab, 5 runs (84 to 104 atoms): 53 to 499 s each on 16 vCPUs (AMD EPYC, Intel Xeon).", "rev-vdW-DF2 single point on a slab, with a search for lower electronic states, 3 runs (84 to 104 atoms): 37 to 256 s each on 16 vCPUs (AMD EPYC, Intel Xeon).", "r²SCAN+rVV10 single point on a slab, with a search for lower electronic states, 2 runs (84 to 104 atoms): 130 to 291 s each on 16 vCPUs (AMD EPYC, Intel Xeon).", "optB88-vdW single point on a slab, with a search for lower electronic states, 2 runs (84 to 104 atoms): 73 to 93 s each on 16 vCPUs (Intel Xeon).", "RPBE single point on a slab, with a search for lower electronic states, 2 runs (84 to 104 atoms): 44 to 45 s each on 16 vCPUs (Intel Xeon).", "rev-vdW-DF2 force constants of an adsorbate by finite differences in the DFT code, 4 runs (104 atoms): 537 to 1,679 s each on 16 vCPUs (Intel Xeon)."]}